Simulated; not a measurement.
{"formula": "CsSnS3", "space_group": "P-1", "property": "vacancy", "of": {"defect": "S vacancy", "site": ["S", "2i", 0.1695, 0.6109, 0.6066], "charge": 0}, "method": {"name": "r²SCAN+rVV10 supercell, relaxed in a fixed cell", "program": "dft", "known_error": "In 25 pure metals the vacancy's energy was 0.3 eV from the measured one on average and up to 1.1 eV off, and five vacancies other than O's in compounds with a gap were 0.2 to 1.1 eV too low; no alloy or metallic compound was checked, and of magnetic compounds only two oxides, whose O vacancies were 0.3 and 0.9 eV too high."}, "notes": ["It is in a supercell of 60 atoms that repeats every 12.4 Å.", "In the compound the chemical potential of S is at most its element's, and wherever it is lower, the vacancy costs less by as much.", "Only the neutral defect was calculated, though in a crystal with a gap a charged one may cost less.", "An element's sites are numbered in the order in which the structure lists them.", "The values leave out spin–orbit coupling.", "The remaining notes are on the crystal's structure and ground state.", "The gap in r²SCAN+rVV10 is typically 20 to 30% too narrow, by our tests."], "values": {"formation_energy_with_its_atom_put_in_its_element_eV": 1.06, "the_same_with_no_atom_moved_eV": 1.73, "element_as": "orthorhombic S₈ (space group Fddd)", "change_of_net_moment_muB": 0.0}, "structure": {"cell": {"a": 6.794, "b": 7.002, "c": 7.706, "alpha": 94.4, "beta": 115.46, "gamma": 109.41}, "sites": [["Cs", "2i", 0.2342, 0.1845, 0.3703], ["Sn", "2i", 0.2242, 0.5166, 0.9259], ["S", "2i", 0.1695, 0.6109, 0.6066], ["S", "2i", 0.2217, 0.6971, 0.2066], ["S", "2i", 0.3386, 0.2235, 0.9463]], "relaxed_in": "r²SCAN+rVV10", "starting_structure": "a calculated one from the Materials Project"}, "ground_state": {"method": "r²SCAN+rVV10", "program": "dft", "energy_above_hull_meV_per_atom": 0, "magnetic_order": "none"}, "notes_on_the_results": {"notes": ["Of the sites that DFT relaxed, the cheapest is S1.", "Relaxing moves the nearest atoms: 1 S by 0.27 Å inwards; 1 Sn by 0.34 Å inwards. The only distance that shortens by 0.4 Å or more, to under 3.6 Å, is S–Sn, from 3.63 to 2.63 Å. One further S atom moves by 0.9 Å.", "The crystal's gap in r²SCAN+rVV10 is 2.01 eV, and the vacancy leaves no level deep in it, and no free electrons or holes.", "A learned potential (PET-OMat) gave DFT its first guesses, and found no other low minimum by pushing the atoms around this vacancy. From the undistorted crystal, DFT reached the same energy. Also relaxed: S3, 0.47 eV higher (its largest move is Sn's 0.56 Å and its highest filled level lies about 0.4 eV above the valence band); S2, 0.52 eV higher (its largest move is Sn's 0.61 Å and its highest filled level lies about 0.5 eV above the valence band)."]}, "run_times": {"this_property": ["The learned potential PET-OMat, relaxations of a supercell with a vacancy (59 atoms, 3 defect positions): 40 s on 16 vCPUs (AMD EPYC).", "r²SCAN+rVV10 relaxation in a fixed cell, 7 runs (8 k-points): from 43 s (59 atoms, 6 steps) to 96 s (59 atoms, 14 steps) on 16 vCPUs (AMD EPYC), summing to 7.6 min.", "r²SCAN+rVV10 single point, 16 runs (59 atoms): from 25 s (8 k-points) to 60 s (8 k-points, spin-polarised) on 16 vCPUs (AMD EPYC), summing to 12 min.", "r²SCAN+rVV10 single point, 2 runs (10 atoms): 13 s (48 k-points) and 22 s (72 k-points) on 4 vCPUs (AMD EPYC).", "Together these used 5.4 vCPU-hours.", "Its runs, timed or not, include those on the perfect crystal, but not any shared ones behind its element's energy."]}}